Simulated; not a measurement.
{"formula": "CaY2O4", "space_group": "Cmcm", "property": "point defect", "of": {"defect": "Pm on Ca's site"}, "method": {"name": "HSE06 supercell at one k-point, with the atoms held where r²SCAN left them after a search in PBEsol, and corrected for its size, with the 4f electrons of Pm held in the core, as many as Pm³⁺ has", "program": "VASP 6.6.1, with our DFT code for the band gap and the permittivities, and pydefect 0.10.1 for the correction", "known_error": "This sort of defect wasn't checked systematically, but donors' levels deeper than 0.1 eV were 0.3 eV from measured ones on average, and anion vacancies' 0.5 eV; any level at which the 4f shell of Pm gains or loses an electron is missing, and so is any charge that needs one."}, "notes": ["Charges from +1 to −1 were calculated, in a supercell of 70 atoms whose images lie 9.9 Å apart. There, at one mean-value k-point, away from Γ, VASP relaxed ten defect structures with PBEsol, and then, with r²SCAN, the best at each charge that the defect held. A relaxation stops, often at its first step in the second functional, once it is predicted to gain under 4 meV more in the first or 8 meV in the second, and that gain is counted. One that runs out of steps may have up to 50 meV left. The size correction (after Kumagai and Oba) uses a static permittivity of 17 to 45 by axis.", "Only the nearest neighbours are listed, so longer bonds may be left out.", "The remaining notes are on the crystal's structure and ground state.", "The gap in r²SCAN is typically 20 to 30% too narrow, by our tests."], "caution": "Some of these results are doubtful; see the notes after them.", "structure": {"cell": {"a": 3.299, "b": 10.991, "c": 10.884}, "sites": [["Ca", "4c", 0, 0.1122, 0.25], ["Y", "8f", 0, 0.3677, 0.0745], ["O", "4a", 0, 0, 0], ["O", "4c", 0, 0.4673, 0.25], ["O", "8f", 0, 0.2673, 0.6133]], "relaxed_in": "r²SCAN", "starting_structure": "a calculated one from the Materials Project"}, "values": {"host_band_gap_eV": 4.72, "stable_charges": [1, 0], "further_charges_may_be_stable": true, "transition_levels": [{"charges": "+1/0", "above_valence_band_eV": null, "below_conduction_band_eV": null}]}, "ground_state": {"method": "r²SCAN", "program": "our DFT code", "energy_above_hull_meV_per_atom": 74, "magnetic_order": "none"}, "notes_on_the_results": {"notes": ["VASP then ran HSE06 on two of the defect's structures and on the perfect cell, with the atoms held. Those are the states that were stable in r²SCAN or might become so, and the hybrid hasn't tested any other charge. The valence-band top is the perfect cell's highest level, moved by r²SCAN's step from its k-point to the true top, and the gap of 4.7 eV is HSE06's by our DFT code.", "As the Fermi level rises through the gap, the defect's charge goes from +1 to 0. (+1/0) isn't settled: at a charge of 0, the search for a trapped electron found only one that has at most a quarter of its orbital on any one atom, and whose depth this method can't give. It isn't known whether the defect can turn negative.", "Counting from the valence-band top, the study from r²SCAN's energies, in the same gap, has (+1/0) not settled.", "At a charge of +1, it has 6 O at 2.31 to 2.51 Å, where Ca had 6 O at 2.29 to 2.59 Å.", "In HSE06 some of the charge is in a band at a charge of 0, so that state is left out.", "The 4f electrons of Pm are held in the core, so any band edge, level or trapping that they would bring is left out. At a charge of −1 the extra electrons spread widely from each of the search's usual starting structures that settled in PBEsol, whose conduction band lies too low. So four distorted starting structures were relaxed again at a k-point where that band lies 0.67 eV higher. None gave a settled structure with those electrons localised in the gap. A DX centre isn't ruled out.", "These further numbers aren't settled. A state at a charge of 0 isn't counted, since some of the charge is in a band. If it is counted, then by HSE06's own states, at +1 and 0, (+1/0) lies 0.04 eV inside the conduction band. The energy of an electron in a wide orbital depends on the cell. At its one k-point, the perfect crystal's lowest empty level lies 0.35 eV above the conduction-band bottom, and the electron gains up to 0.13 eV by exchange with itself.", "HSE06 often makes so wide a gap too narrow, by a few tenths of an eV or, in the widest, by over 2 eV, so levels may lie further from one edge or both than is given, and one just inside the true gap may be missed.", "The remaining notes are on the crystal's structure and ground state.", "Another structure of this formula, one from the Materials Project in space group Fd-3m, lies 17 meV per atom below the crystal."]}, "run_times": {"this_property": ["Our DFT code, r²SCAN single point (14 atoms, 81 k-points): 7 s on 4 vCPUs (AMD EPYC).", "Our DFT code, HSE06 single point (14 atoms, 24 k-points): 10 s on 16 vCPUs (AMD EPYC).", "Our DFT code, r²SCAN single point with band energies (14 atoms, 96 k-points, bands at 4 k-points): 7 s on 4 vCPUs (AMD EPYC).", "Our DFT code, r²SCAN DFPT Γ-point phonons, permittivity and Born charges with their ground state (14 atoms, 81 k-points, further k-points of its own for the field's response): 35 s on 16 vCPUs (AMD EPYC).", "pydefect, finite-size charge corrections, 16 runs: 2 to 4 s each on 4 vCPUs (AMD EPYC), summing to 36 s.", "Its runs, timed or not, include those on the perfect crystal, and the semilocal search for the defect's structures."]}}